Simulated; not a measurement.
{"material": "amorphous SiO₂/largely crystalline HfO₂ with an oxide layer of 75% Mo and 25% Ge", "family": "dipole layers between amorphous silica and largely crystalline hafnia", "design": {"dopant": "Ge", "codopant": "Mo", "share": 75}, "added_cations_1e14_per_cm2": {"Ge": 1.81, "Mo": 5.44}, "method": "Learned potentials made this structure. NEP89 quenched the two films, and PET-MAD relaxed them, and then, with every mass set to 25 u, melted the middle of the stack at 5000 K, held it at 3200 K for 4.5 ps, cooled it to 1400 K in 9 ps and then to 100 K, and relaxed it. r²SCAN at 500 eV (PAW, Γ point, dipole correction) then relaxed it for up to 12 steps, towards 0.12 eV/Å. Atoms tagged 0 stayed where the potentials put them, and those tagged 2 moved as one body. The undoped stacks' and crystalline oxides' values were calculated beforehand in the DFT code, with the same PAW files. A threshold shift is the vacuum step of a blank, which is the same stack with a layer of HfO₂, less this stack's.", "check_against_measurements": "This method missed its check: for six elements, differences between mean shifts were 0.32 V off, where 0.25 was allowed and predicting no change gives 0.44. That supports a large change's direction, and not its size. The other quantities are unchecked. No measured shift was compared for Ge. No measured shift was compared for Mo.", "limits": "There is no silicon channel, gate metal or fixed charge, and the layer was put at the interface by hand. The potentials have no explicit long-range electrostatics. PET-MAD's energies favour large dipoles more than r²SCAN's do, so it probably exaggerates differences between layers. The slab's free faces can set its gap. The melt's height is fixed by an assumed volume for each oxide, which the added thickness mostly repeats.", "note": "This is one small glass. Its step scatters from glass to glass by 0.6 to 1.2 V, depending on the layer, so only the mean of many is a prediction. A state's shares are as the DFT code divides it among the atoms, and another division would give other shares.", "zero_of_the_shifts": "The blank only adds HfO₂ to HfO₂, which should shift nothing, yet its vacuum step lies 0.26 ± 0.05 V from that of the stack with no layer, for an unknown cause. So the zero of these shifts is unsure by about that much, and those from the blank were mostly more negative than the measured ones. This layer's mean shift is negative from the blank and positive from the stack with no layer, so the calculation doesn't show which way it moves a threshold.", "threshold_shift_of_all_cells_V": {"mean": -0.179, "standard_error": 0.084, "cells": 123, "mean_from_the_stack_with_no_layer": 0.086}, "r2SCAN": {"vacuum_step_hafnia_less_silica_eV": -1.395, "slab_gap_eV": 2.291, "highest_filled_state_shares": {"Si": 0.0, "O": 0.94, "Hf": 0.05, "Mo": 0.0, "Ge": 0.0}, "lowest_empty_state_shares": {"Si": 0.0, "O": 0.37, "Hf": 0.05, "Mo": 0.58, "Ge": 0.0}, "threshold_shift_V": -0.537, "largest_force_left_eV_per_angstrom": 0.25, "dopants": {"Ge": {"effective_coordination_number": 3.95, "oxygen_bond_angstrom": 1.739, "share_of_its_oxygens_on_Si": 0.5, "share_of_its_oxygens_on_Hf": 0.38}, "Mo": {"effective_coordination_number": 4.07, "oxygen_bond_angstrom": 1.79, "share_of_its_oxygens_on_Si": 0.04, "share_of_its_oxygens_on_Hf": 0.72}}, "Si_O_Si_bridges": 44, "oxygens_on_one_Si": 8, "O_O_bonds": 0}, "structure_from_the_learned_potentials": {"cell_angstrom": [10.5, 10.5, 30.0], "elements": "Si O O O O Si Si O O O Si O Si O O Si Si O Si Si O O O O O O O Si O O Si O O O O O O O Si O Si Si O O Si O Si O O O O Si O O O O Si O O O Si O O Si O O Si O O Si Si Si O Hf Hf O O O O O O O O Hf O Hf O O O O O Hf O Hf O Hf O O O O O Hf Hf O O Hf Hf O O O O O Hf Hf O O O O Hf Hf O O O O Hf Hf O O O O Hf Hf O O Hf Hf O Hf Hf O O O Hf O O O O O O O O Mo O Mo O Ge O O O O O O O Mo Mo O Ge Mo O O O Mo O O", "tags": "000001011011011100101010101100101100001101100101011011011110000110100100221222121111112221212121122121112212111222111122122112111222222112212211111111111111111111111111111111", "positions_angstrom": [[2.89, 8.423, 5.603], [7.888, 6.806, 5.951], [8.286, 2.009, 6.93], [9.665, 8.575, 5.455], [4.387, 8.602, 5.028], [9.948, 0.926, 14.476], [6.776, 9.222, 8.484], [4.161, 3.424, 9.639], [7.975, 3.631, 12.143], [8.072, 8.752, 7.621], [0.3, 9.624, 12.116], [9.627, 8.536, 12.268], [1.938, 3.24, 6.67], [7.102, 10.339, 9.55], [8.685, 9.151, 17.695], [7.943, 6.499, 9.246], [1.843, 8.073, 8.144], [3.144, 2.26, 6.19], [9.41, 7.05, 11.707], [1.388, 6.0, 6.145], [6.118, 2.013, 10.376], [4.971, 0.527, 5.438], [1.715, 8.858, 12.146], [1.742, 9.541, 5.246], [9.101, 7.201, 10.134], [8.966, 5.626, 8.139], [7.182, 5.334, 10.103], [8.978, 2.414, 12.05], [0.643, 9.047, 7.603], [0.4, 2.81, 6.366], [0.368, 1.384, 9.979], [2.182, 4.626, 5.907], [4.142, 8.658, 11.2], [9.665, 2.291, 13.536], [7.006, 9.18, 5.193], [5.868, 2.868, 5.882], [1.496, 6.551, 7.676], [10.315, 5.756, 5.847], [2.678, 7.995, 11.211], [6.709, 7.644, 9.13], [8.16, 8.385, 6.026], [6.842, 0.677, 10.909], [8.171, 1.043, 11.729], [10.125, 0.452, 5.975], [8.85, 5.644, 6.516], [1.948, 1.806, 10.1], [0.329, 9.528, 6.065], [2.101, 8.033, 9.714], [4.987, 1.571, 7.942], [10.061, 2.523, 10.842], [2.828, 6.511, 11.911], [9.874, 1.693, 6.947], [0.187, 10.456, 10.722], [3.985, 9.996, 13.51], [2.157, 7.042, 5.168], [5.534, 7.955, 13.297], [4.969, 9.212, 12.474], [1.957, 4.383, 10.725], [8.148, 6.403, 12.493], [5.635, 9.435, 7.358], [4.702, 1.822, 6.349], [6.578, 3.609, 8.244], [3.113, 8.473, 7.22], [1.635, 5.35, 11.966], [0.273, 0.027, 13.426], [1.97, 3.516, 8.255], [2.549, 3.282, 9.722], [10.328, 1.296, 8.432], [8.047, 4.34, 6.052], [5.477, 2.683, 9.049], [7.188, 3.207, 6.774], [5.518, 9.542, 5.744], [3.486, 2.199, 23.145], [10.485, 0.729, 24.538], [4.75, 10.17, 17.702], [6.981, 2.199, 23.149], [5.23, 4.686, 24.914], [5.236, 7.128, 24.965], [1.615, 6.153, 21.149], [5.237, 9.936, 24.911], [6.25, 0.34, 18.93], [2.137, 7.361, 17.614], [8.841, 8.803, 21.278], [3.323, 10.486, 20.881], [1.605, 0.898, 20.825], [9.0, 7.806, 19.265], [10.482, 4.727, 22.958], [10.48, 7.45, 23.152], [10.491, 9.978, 22.953], [5.298, 0.85, 21.21], [1.738, 9.933, 24.909], [7.214, 4.68, 20.83], [3.483, 4.728, 22.959], [1.73, 7.657, 19.708], [10.483, 2.202, 23.151], [5.661, 2.178, 19.686], [0.112, 6.522, 19.253], [3.484, 7.448, 23.155], [8.731, 4.686, 24.913], [3.542, 9.269, 19.249], [6.988, 7.446, 23.146], [1.322, 3.303, 14.857], [4.851, 6.274, 13.93], [1.891, 8.872, 21.346], [1.738, 1.875, 24.961], [3.486, 0.729, 24.536], [3.174, 4.835, 20.922], [8.73, 7.131, 24.972], [3.618, 6.67, 19.896], [3.797, 1.382, 19.014], [8.636, 0.772, 20.646], [3.49, 9.973, 22.954], [6.984, 5.98, 24.542], [8.732, 3.316, 23.44], [5.096, 3.716, 21.153], [3.125, 6.643, 14.883], [5.986, 6.055, 19.828], [7.019, 8.384, 19.662], [6.983, 0.731, 24.54], [8.733, 8.566, 23.437], [5.198, 8.048, 17.889], [1.731, 4.683, 24.913], [8.738, 9.939, 24.905], [5.602, 5.065, 12.567], [10.393, 4.994, 20.789], [1.733, 8.564, 23.437], [7.942, 8.062, 15.324], [1.679, 3.649, 21.334], [0.177, 9.068, 19.403], [5.231, 1.88, 24.968], [5.233, 3.319, 23.44], [5.237, 8.564, 23.438], [1.727, 7.125, 24.967], [6.984, 9.976, 22.956], [10.479, 5.979, 24.543], [7.066, 10.091, 20.812], [5.054, 3.197, 17.869], [1.734, 3.317, 23.438], [3.481, 5.978, 24.545], [5.938, 5.933, 15.524], [8.732, 1.879, 24.967], [6.985, 4.724, 22.958], [10.395, 10.376, 20.904], [8.686, 5.348, 15.173], [5.15, 8.676, 21.238], [0.862, 8.357, 15.321], [2.841, 3.628, 16.163], [3.429, 9.37, 16.07], [9.089, 1.782, 17.595], [8.665, 0.217, 15.104], [1.541, 1.956, 17.926], [3.318, 2.92, 17.767], [0.149, 4.024, 16.327], [7.674, 6.41, 15.992], [2.738, 1.944, 14.054], [7.878, 9.65, 16.27], [6.193, 10.088, 16.265], [8.863, 3.68, 21.433], [10.296, 3.775, 19.142], [6.024, 10.262, 11.929], [2.854, 4.144, 18.945], [7.182, 3.343, 19.442], [0.476, 1.571, 15.527], [4.07, 0.962, 14.652], [5.231, 7.636, 19.625], [5.448, 1.78, 14.173], [7.162, 5.112, 11.823], [10.438, 2.795, 17.68], [0.235, 6.128, 11.829], [8.609, 6.102, 20.59], [3.968, 1.223, 16.486], [2.363, 7.929, 15.97], [1.638, 4.537, 13.348], [8.092, 6.444, 17.699]]}, "structure_after_r2SCAN": {"cell_angstrom": [10.5, 10.5, 30.0], "elements": "Si O O O O Si Si O O O Si O Si O O Si Si O Si Si O O O O O O O Si O O Si O O O O O O O Si O Si Si O O Si O Si O O O O Si O O O O Si O O O Si O O Si O O Si O O Si Si Si O Hf Hf O O O O O O O O Hf O Hf O O O O O Hf O Hf O Hf O O O O O Hf Hf O O Hf Hf O O O O O Hf Hf O O O O Hf Hf O O O O Hf Hf O O O O Hf Hf O O Hf Hf O Hf Hf O O O Hf O O O O O O O O Mo O Mo O Ge O O O O O O O Mo Mo O Ge Mo O O O Mo O O", "tags": "000001011011011100101010101100101100001101100101011011011110000110100100221222121111112221212121122121112212111222111122122112111222222112212211111111111111111111111111111111", "positions_angstrom": [[2.89, 8.423, 5.603], [7.888, 6.806, 5.951], [8.286, 2.009, 6.93], [9.665, 8.575, 5.455], [4.387, 8.602, 5.028], [10.332, 1.391, 14.333], [6.776, 9.222, 8.484], [4.18, 3.46, 9.618], [7.911, 3.659, 12.045], [8.072, 8.752, 7.621], [0.342, 9.728, 12.125], [9.723, 8.575, 12.256], [1.938, 3.24, 6.67], [7.139, 10.392, 9.474], [9.234, 9.89, 17.769], [7.968, 6.519, 9.269], [1.843, 8.073, 8.144], [3.144, 2.26, 6.19], [9.508, 7.076, 11.726], [1.388, 6.0, 6.145], [6.104, 2.016, 10.369], [4.971, 0.527, 5.438], [1.778, 9.0, 12.153], [1.742, 9.541, 5.246], [9.153, 7.179, 10.155], [8.966, 5.626, 8.139], [7.153, 5.407, 10.145], [9.029, 2.548, 11.902], [0.643, 9.047, 7.603], [0.4, 2.81, 6.366], [0.39, 1.453, 9.952], [2.182, 4.626, 5.907], [4.201, 8.86, 11.331], [9.819, 2.537, 13.3], [7.006, 9.18, 5.193], [5.868, 2.868, 5.882], [1.496, 6.551, 7.676], [10.315, 5.756, 5.847], [2.756, 8.162, 11.208], [6.738, 7.679, 9.171], [8.16, 8.385, 6.026], [6.941, 0.727, 10.844], [8.289, 1.142, 11.586], [10.125, 0.452, 5.975], [8.85, 5.644, 6.516], [1.976, 1.845, 10.108], [0.329, 9.528, 6.065], [2.181, 8.173, 9.698], [4.987, 1.571, 7.942], [10.074, 2.679, 10.665], [2.901, 6.654, 11.783], [9.874, 1.693, 6.947], [0.202, 10.55, 10.732], [4.356, 10.265, 13.674], [2.157, 7.042, 5.168], [5.783, 8.108, 13.33], [5.129, 9.363, 12.557], [2.02, 4.428, 10.735], [8.259, 6.424, 12.539], [5.635, 9.435, 7.358], [4.702, 1.822, 6.349], [6.578, 3.609, 8.244], [3.113, 8.473, 7.22], [1.786, 5.473, 11.933], [0.28, 0.149, 13.414], [1.97, 3.516, 8.255], [2.571, 3.318, 9.72], [10.328, 1.296, 8.432], [8.047, 4.34, 6.052], [5.478, 2.687, 9.044], [7.188, 3.207, 6.774], [5.518, 9.542, 5.744], [4.168, 3.071, 23.224], [11.167, 1.6, 24.617], [5.358, 11.0, 17.854], [7.663, 3.07, 23.229], [5.912, 5.558, 24.994], [5.918, 7.999, 25.045], [2.305, 6.984, 21.236], [5.919, 10.807, 24.99], [6.919, 1.149, 18.994], [2.825, 8.172, 17.733], [9.526, 9.643, 21.359], [3.978, 11.342, 20.974], [2.265, 1.751, 20.841], [9.666, 8.609, 19.325], [11.164, 5.598, 23.037], [11.162, 8.322, 23.232], [11.172, 10.849, 23.033], [5.981, 1.688, 21.28], [2.42, 10.804, 24.988], [7.902, 5.501, 20.912], [4.165, 5.599, 23.038], [2.405, 8.494, 19.817], [11.165, 3.073, 23.231], [6.347, 3.007, 19.76], [0.801, 7.351, 19.336], [4.165, 8.319, 23.234], [9.413, 5.558, 24.993], [4.154, 10.113, 19.356], [7.67, 8.318, 23.226], [2.114, 3.687, 14.958], [5.346, 6.504, 14.264], [2.538, 9.748, 21.432], [2.419, 2.746, 25.04], [4.168, 1.6, 24.615], [3.871, 5.651, 20.972], [9.411, 8.002, 25.052], [4.288, 7.492, 19.99], [4.498, 2.231, 19.054], [9.306, 1.603, 20.732], [4.171, 10.844, 23.034], [7.666, 6.852, 24.621], [9.414, 4.188, 23.519], [5.78, 4.542, 21.218], [3.684, 7.281, 15.083], [6.656, 6.855, 19.912], [7.69, 9.18, 19.788], [7.664, 1.602, 24.62], [9.415, 9.438, 23.517], [5.838, 8.864, 18.019], [2.413, 5.554, 24.993], [9.419, 10.811, 24.985], [5.733, 5.239, 12.806], [11.087, 5.829, 20.865], [2.415, 9.435, 23.517], [8.436, 8.788, 15.378], [2.373, 4.495, 21.396], [0.832, 9.891, 19.464], [5.913, 2.751, 25.047], [5.914, 4.19, 23.519], [5.918, 9.436, 23.518], [2.409, 7.997, 25.046], [7.666, 10.848, 23.036], [11.161, 6.85, 24.622], [7.75, 10.92, 20.892], [5.889, 3.998, 17.846], [2.416, 4.188, 23.517], [4.162, 6.85, 24.624], [6.73, 6.392, 15.638], [9.413, 2.751, 25.046], [7.666, 5.596, 23.038], [11.066, 11.198, 20.972], [9.588, 6.244, 15.199], [5.801, 9.513, 21.324], [1.482, 9.072, 15.496], [3.716, 4.452, 16.088], [4.046, 10.182, 16.206], [9.984, 2.407, 17.828], [9.154, 0.996, 15.34], [2.353, 2.741, 17.655], [4.166, 3.744, 17.714], [0.8, 4.522, 16.279], [8.413, 7.106, 16.026], [3.643, 2.437, 14.187], [8.38, 10.336, 16.358], [6.688, 10.741, 16.32], [9.563, 4.532, 21.506], [11.126, 4.61, 19.21], [6.238, 10.276, 11.896], [3.653, 4.912, 18.949], [7.885, 4.144, 19.541], [1.104, 2.028, 15.079], [4.818, 1.264, 14.772], [5.911, 8.443, 19.74], [6.23, 1.784, 14.048], [7.193, 5.198, 11.866], [11.226, 3.544, 17.805], [0.322, 6.143, 11.872], [9.276, 6.92, 20.622], [4.779, 2.014, 16.524], [3.01, 8.679, 16.075], [1.999, 4.756, 13.361], [8.836, 7.202, 17.727]]}, "run_times": ["melt and quench of 2 cells with the learned potential PET-MAD, 64 runs (174 atoms): 3,781 to 7,024 s each on 4 vCPUs (AMD EPYC, Intel Xeon).", "r²SCAN relaxation, 128 runs (174 atoms): 132 to 1,080 s each on 16 vCPUs (AMD EPYC, Intel Xeon).", "HSE06 single point, 3 runs (174 atoms): 662 to 1,084 s each on 16 vCPUs (AMD EPYC, Intel Xeon)."]}